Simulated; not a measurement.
{"molecule": "MoMeCl3", "what": "The cross section and rate for the ionisation of trichloro(methyl)molybdenum by electrons, with its polarisability, in the gas", "formula": "CH3Cl3Mo", "ligands": {"Me": "methyl"}, "about": "Each species is calculated as one molecule in vacuum, in its lowest form found. Molecules are chosen to fill series, and some have never been made.", "series": ["The ions of MMeCl3, in the gas", "The ions of MoCl3X, in the gas", "The ions of MoMe₄₋ₙClₙ, in the gas", "The ions of MoMeClₙ, in the gas"], "method": {"structure": "The lowest form found of the neutral, a triplet, from starts that the learned potential OrbMol-v2 proposed. It was relaxed in ωB97X-D3(BJ), in PySCF.", "cross_section": "The binary-encounter-Bethe (BEB) model of Kim and Rudd (Phys. Rev. A 50, 3954), a formula with no fitted constant, on the binding and kinetic energies of Hartree–Fock orbitals from PySCF 2.15.1. Those are in def2-TZVP. The level with the largest share (83%) of the orbital that ωB97X-D3(BJ)'s ion lacks is moved to ωB97M-V's vertical ionisation energy, as is any that lies above that, and the others keep Hartree–Fock's energies, which are often too deep. The rates depend strongly on those levels, so they're rougher than the peak. It's the total over all the ions that a collision gives, but leaves out excitation followed by autoionisation. Orbitals of like energies are listed together. Atoms beyond Ne have that basis uncontracted, and SBKJC core potentials, after Huo and Kim (Chem. Phys. Lett. 319, 576). Ionisation from those cores is left out.", "on_G₀W₀'s_levels": "The same sum, on ωB97X-D3(BJ)'s orbitals in that basis, with their binding energies from PySCF's G₀W₀ (density-fitted, by analytic continuation), and with no level moved. Each estimates a band of the photoelectron spectrum, without spin–orbit coupling, though beyond about 20 eV a real band often breaks up into satellites. Levels that DFT puts deeper than 40 eV only keep DFT's energies, and are marked so. A level's make-up is Löwdin's, in the free atoms' orbitals. Each spin has levels of its own, which only roughly stand for the ion's multiplets.", "dipole_and_polarisability": "ωB97M-V without its VV10 term, in PySCF, with all electrons in x2c-TZVPPall and diffuse functions. The polarisability is the electronic part alone, from the dipole in small static fields."}, "checks_against_measurements": ["On 1 measured peak cross section of a transition metal's compound, BEB on Hartree–Fock's levels is off by 0.30 Å² (2.0%), but that is too few to judge. BEB on G₀W₀'s levels is off by 9.7%.", "The rates, and the cross sections away from the peak, aren't checked.", "On 23 measured first photoelectron bands of transition metals' compounds (mostly closed shells), G₀W₀ is off by a mean of 0.25 eV (2.6%) and at most 0.7 eV, which passes the limit of 5% that was set beforehand. Their deeper levels aren't checked.", "On 16 measured polarisabilities (of hydrides, halides, three metallocenes and OsO4), ωB97M-V is off by a mean of 0.31 Å³ (3.6%), which passes the limit of 6% that was set beforehand, as do its trends. It had no case like this one, so this counts as unchecked."], "vertical_ionisation_energy_eV": {"ωB97M-V": 8.73, "PBE0-D3(BJ)": 8.6, "r²SCAN-D4": 8.36, "B2GP-PLYP-D3(BJ)": 8.43, "CCSD(T)": 8.56}, "Hartree–Fock_orbitals_[binding_eV,kinetic_eV,electrons]": [[11.2, 43.5, 2, "moved to the ionisation energy"], [12.7, 23.8, 2], [12.7, 33.9, 2], [12.9, 23.4, 2], [13.3, 23.8, 3], [13.6, 22.9, 3], [14.6, 29.0, 4], [15.0, 26.2, 2], [15.4, 31.8, 2], [16.2, 25.5, 2], [16.9, 31.7, 2], [26.1, 34.3, 2], [29.6, 15.9, 6], [51.4, 50.3, 3], [55.6, 50.0, 3], [83.3, 33.2, 1], [86.5, 32.8, 1], [306.1, 435.9, 2]], "BEB_cross_section_Å²": {"10 eV": 0.191, "12 eV": 0.495, "15 eV": 1.83, "20 eV": 5.78, "30 eV": 11.0, "50 eV": 15.3, "70 eV": 16.2, "100 eV": 15.7, "200 eV": 12.4, "500 eV": 7.21, "1000 eV": 4.36}, "its_peak": {"eV": 73, "Å²": 16.2}, "BEB_rate_coefficient_for_Maxwellian_electrons_m³_per_s": {"kT = 2 eV": {"value": 3.5e-16, "with_the_methods'_highest_and_lowest_ionisation_energies": [3.5e-16, 4.2e-16]}, "kT = 3 eV": {"value": 2.9e-15, "with_the_methods'_highest_and_lowest_ionisation_energies": [2.9e-15, 3.2e-15]}, "kT = 5 eV": {"value": 2e-14, "with_the_methods'_highest_and_lowest_ionisation_energies": [2e-14, 2.1e-14]}, "kT = 10 eV": {"value": 1.1e-13, "with_the_methods'_highest_and_lowest_ionisation_energies": [1.1e-13, 1.1e-13]}}, "on_G₀W₀'s_levels": {"G₀W₀_levels_[binding_eV,kinetic_eV,electrons,make-up]": [[8.9, 50.2, 2, "56% Mo 4d, 39% Cl 3p"], [11.3, 34.6, 1, "57% C 2p"], [11.6, 35.0, 1, "52% C 2p, 20% Mo 4d"], [11.8, 24.2, 2, "100% Cl 3p"], [12.0, 24.0, 2, "93% Cl 3p"], [12.3, 24.2, 3, "90% Cl 3p"], [12.7, 23.8, 3, "86% Cl 3p"], [13.1, 28.7, 2, "65% Cl 3p, 21% Mo 4d"], [13.6, 29.5, 4, "69% Cl 3p, 27% Mo 4d"], [13.8, 26.5, 2, "81% Cl 3p"], [14.9, 26.5, 4, "52% C 2p, 31% H 1s"], [22.6, 35.0, 2, "52% C 2s, 40% H 1s"], [24.8, 16.1, 6, "90% Cl 3s"], [46.5, 50.1, 3, "98% Mo 4p", "DFT's"], [48.2, 50.0, 3, "98% Mo 4p", "DFT's"], [74.5, 33.2, 2, "97% Mo 4s", "DFT's"], [280.0, 435.5, 2, "99% C 1s", "DFT's"]], "BEB_cross_section_Å²": {"10 eV": 0.146, "12 eV": 0.482, "15 eV": 2.81, "20 eV": 7.47, "30 eV": 13.4, "50 eV": 17.9, "70 eV": 18.6, "100 eV": 17.9, "200 eV": 13.9, "500 eV": 8.04, "1000 eV": 4.83}, "its_peak": {"eV": 70, "Å²": 18.6}, "BEB_rate_coefficient_for_Maxwellian_electrons_m³_per_s": {"kT = 2 eV": 4.4e-16, "kT = 3 eV": 3.8e-15, "kT = 5 eV": 2.6e-14, "kT = 10 eV": 1.3e-13}, "agreement": "Its first level, at 8.88 eV, is 1% above ωB97M-V's vertical ionisation energy without its spin–orbit shift. Its peak is 15% above that on Hartree–Fock's levels, and its rate at kT = 3 eV is 30% above theirs."}, "in_ωB97M-V": {"dipole_moment_D": 1.51, "mean_polarisability_Å³": 15.0}, "atoms_in_ωB97X-D3(BJ)_Å": "Mo 0.000 0.000 0.000; C 0.760 -0.158 -1.908; H -0.047 -0.011 -2.632; H 1.531 0.606 -2.055; H 1.197 -1.152 -2.040; Cl -0.845 2.068 0.074; Cl 1.778 -0.316 1.318; Cl -1.527 -1.630 0.097", "run_times": ["ωB97X-D3(BJ) relaxations of a neutral species, with its vibrations, and its single points in four functionals and with spin–orbit coupling, and its ions at that structure, its Hartree–Fock orbitals and its dipole in small fields, in PySCF (8 atoms): 1,719 s on 8 vCPUs (AMD EPYC).", "ωB97X-D3(BJ) single points of a neutral and its cation, with the neutral's Hartree–Fock orbitals and G0W0 levels, in PySCF (8 atoms): 142 s on 4 vCPUs (Intel Xeon)."]}